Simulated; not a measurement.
{"formula": "NaBeAsO4", "space_group": "I-4", "property": "electric field gradients and quadrupole couplings", "method": {"name": "r²SCAN", "program": "dft", "known_error": "In our tests on 74 crystals, 83 quadrupole couplings of various elements lay typically 10% from the measured ones, and within 25% four times in five, though small ones can be far off."}, "notes": ["The gradients are for atoms at rest. Vzz is the tensor's principal value of largest size. A coupling is the size of eQVzz/h, for the isotope's tabulated quadrupole moment Q (Stone, IAEA, INDC(NDS)-0833, 2021).", "The remaining notes are on the crystal's structure and ground state.", "The gap in r²SCAN is typically 20 to 30% too narrow, by our tests."], "values": {"sites": {"Na": {"Vzz_1e21_V_per_m2": 1.19, "asymmetry": 0.0, "isotope": "23Na", "quadrupole_coupling_size_MHz": 2.99, "highest_NQR_line_MHz": 1.49}, "Be": {"Vzz_1e21_V_per_m2": 0.078, "asymmetry": 0.0, "isotope": "9Be", "quadrupole_coupling_size_MHz": 0.099, "highest_NQR_line_MHz": 0.05}, "As": {"Vzz_1e21_V_per_m2": 0.94, "asymmetry": 0.0, "Vzz_axis": "along c", "isotope": "75As", "quadrupole_coupling_size_MHz": 7.09, "highest_NQR_line_MHz": 3.55}, "O": {"Vzz_1e21_V_per_m2": 13.0, "asymmetry": 0.09, "isotope": "17O", "quadrupole_coupling_size_MHz": 8.03, "highest_NQR_line_MHz": 2.41}}}, "structure": {"cell": {"a": 4.886, "c": 7.059}, "sites": [["Na", "2a", 0, 0, 0], ["Be", "2c", 0, 0.5, 0.25], ["As", "2b", 0, 0, 0.5], ["O", "8g", 0.1403, 0.2514, 0.3684]], "relaxed_in": "r²SCAN", "starting_structure": "a calculated one from the Alexandria database"}, "ground_state": {"method": "r²SCAN", "program": "dft", "energy_above_hull_meV_per_atom": 0, "magnetic_order": "none"}, "notes_on_the_results": {"notes": ["By Löwdin's projections, As's p orbital along the axis of Vzz holds 0.66 electrons, and the two across it 0.65 each on average. These counts move charge from anions to cations, so they compare only between sites with like neighbours, and to about 0.03 electron. In our tests an imbalance of under 0.2 electron followed the gradient poorly."]}, "run_times": {"this_property": ["r²SCAN single point with electric field gradients (7 atoms, 432 k-points): 11 s on 4 vCPUs (Intel Xeon).", "r²SCAN single point (7 atoms, 432 k-points): 12 s on 4 vCPUs (Intel Xeon).", "Together these used 92 vCPU-seconds."]}}